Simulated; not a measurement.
{"formula": "ZrCu5", "space_group": "P6/mmm", "property": "optical response and colour of a metal", "method": {"name": "r²SCAN", "program": "dft", "known_error": "In our tests on 21 metals, its reflectance near 633 nm missed the measured one by 4 percentage points in the median, but by 19 to 28 in copper, TiN and AuAl₂, and in an earlier test by 38 in VN."}, "notes": ["The spectrum is that of independent particles, without local fields or spin–orbit coupling. The free electrons' damping isn't calculated, but taken as 0.1 eV. The transitions between bands are smeared by 0.1 eV, and their lifetimes, which would smooth peaks and dips, are left out.", "A reflectance is a flat surface's at normal incidence, and the colour is that of its mirror reflection in daylight. They and ε are means over polarisations. The film is free-standing and has that mean ε, and the sunlight is AM1.5G. The sphere is far smaller than the wavelength, and a value for a range is a mean over photon energy.", "r²SCAN puts the filled d bands of Cu too high, so any transitions from them begin too low, in a true metal by some tenths of an eV.", "The lowest plasmon is taken as the first energy at which ε₁ rises through zero with an ε₂ under 2, or under 5 if that zero is sharp. The strongest peak of energy loss can lie far higher. Over 8 eV ε₁ often grazes zero, so the plasmon can be many eV wide, and another zero could have counted. Its energy hasn't been tested against measurement."], "caution": "The crystal's structure or ground state is in some doubt; see the notes after the results.", "structure": {"cell": {"a": 4.818, "c": 4.063}, "sites": [["Zr", "1a", 0, 0, 0], ["Cu", "2c", "1/3", "2/3", 0], ["Cu", "3g", 0.5, 0, 0.5]], "relaxed_in": "r²SCAN", "starting_structure": "a calculated one from the Alexandria database"}, "values": {"unscreened_plasma_energy_of_free_electrons_eV": 4.59, "least_unscreened_plasma_energy_over_polarisations_eV": 4.2, "polarisation_of_plasmon_and_onset": "along c", "lowest_plasmon_eV": 13.79, "interband_onset_eV": null, "reflectance_percent": {"450 nm": 53, "550 nm": 59, "633 nm": 63, "650 nm": 63}, "permittivity_at_633_nm": {"ε1": -7.5, "ε2": 20}, "interband_ε2": {"0.5 eV": 74, "0.75 eV": 61, "1 eV": 48, "1.25 eV": 37, "1.5 eV": 23, "2 eV": 19, "3 eV": 11, "5 eV": 6.3}, "plasmonic_quality_−ε1/ε2_at_633_nm": 0.38, "colour_CIELAB": {"L*": 81, "a*": 2, "b*": 5, "C*": 6}, "sunlight_absorbed_by_an_opaque_piece_percent": 35, "daylight_through_a_10_nm_film_percent": 26, "width_of_hyperbolic_range_eV": 0.0, "absorption_of_a_small_sphere_in_water_um2_per_um3": {"400 to 700 nm": 18, "700 to 1350 nm": 4.4}, "mean_interband_ε2_from_800_to_2500_nm": 47}, "ground_state": {"method": "r²SCAN", "program": "dft", "energy_above_hull_meV_per_atom": 77, "magnetic_order": "none"}, "notes_on_the_results": {"notes": ["The free electrons' plasma energy is 4.59 eV (4.2 across c and 5.3 along c). The plasmon is given for light polarised along c, where the crystal conducts best. That polarisation's ε₁ first rises through zero at 2.76 eV, but with an ε₂ of 8.7 that is too damped to count as a plasmon. The lowest zero that is sharp, or has little loss, is the plasmon at 13.79 eV.", "For light polarised along c, the ε₂ of the transitions between bands is already over 1 at 0.3 eV, the lowest energy that is looked at, so no onset is given. A clear window, in which it stays under 1 just above the plasmon, is looked for only where the plasmon lies under 5 eV.", "At 633 nm, depending on the polarisation, it reflects 62% across c and 64% along c, a contrast of 2 points.", "The absorption of a small sphere of it in water has no strong, clear peak between 0.5 and 5 eV, but rises to 85 μm² per μm³ by 5 eV. The sphere's plasmon needs ε₁ near −3.5 and a small ε₂.", "From 2.76 eV to 3.15 eV, ε₁ is negative for one polarisation and positive for another, and that is the widest of several such stretches. But to count as hyperbolic it has to be larger in size than ε₂ in both, and no such range is 0.05 eV wide. Within that stretch it comes nearest at 3.00 eV, where ε is −5.9 + 11i across c and 3.1 + 11i along c.", "The remaining notes are on the crystal's structure and ground state.", "Another structure of this formula, a measured one (COD 1524372) in space group F-43m, lies 76 meV per atom below the crystal."]}, "run_times": {"this_property": ["r²SCAN single point with independent-particle optics (6 atoms, 891 k-points, 88 bands, k·p interpolation between the k-points): 1.7 min on 4 vCPUs (AMD EPYC)."]}}